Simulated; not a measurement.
{"formula": "MnFeRhAl", "space_group": "P-4m2", "property": "plasma frequency and Fermi velocity", "method": {"name": "r²SCAN", "program": "The DFT code and BoltzTraP2 26.3.1", "known_error": "In our tests on 28 metals, its plasma frequencies missed the measured ones by 13% in the median and were mostly too high, most of all in the magnets Fe and FeSn, at 1.7 and 2.6 times the measured."}, "notes": ["BoltzTraP2 interpolated the bands from 180 irreducible k-points. The sums over the Fermi surface are at 300 K, without spin–orbit coupling. The plasma frequency is Drude's, unscreened. All electrons are taken to have one mean free path λ, which isn't calculated. Correlations that make electrons heavier are left out.", "These are the figures of the magnetic order that is given, and can change much with that order.", "The remaining notes are on the crystal's structure and ground state.", "r²SCAN puts the magnetic metals Cr, Fe and Co too low in energy beside many of their compounds, so one that has been made can seem unstable, most of all where that element is among its competing phases.", "r²SCAN can give a metal moments that are too large, or that the real one lacks, and can choose the wrong order."], "caution": "The crystal's structure or ground state is in some doubt; see the notes after the results.", "structure": {"cell": {"a": 4.021, "c": 6.525}, "sites": [["Mn", "1a", 0, 0, 0], ["Mn", "1c", 0.5, 0.5, 0.5], ["Fe", "2g", 0, 0.5, 0.2436], ["Rh", "2g", 0, 0.5, 0.7465], ["Al", "1b", 0.5, 0.5, 0], ["Al", "1d", 0, 0, 0.5]], "relaxed_in": "r²SCAN", "starting_structure": "a calculated one from the Open Quantum Materials Database"}, "values": {"plasma_frequency_eV": 2.81, "rms_fermi_velocity_1e5_m_per_s": 2.83, "resistivity_times_mean_free_path_1e-16_ohm_m2": 24.0, "lowest_plasma_frequency_eV": 2.55, "highest_plasma_frequency_eV": 2.94, "resistivity_times_mean_free_path_along_best_axis_1e-16_ohm_m2": 20.4, "resistivity_times_mean_free_path_along_worst_axis_1e-16_ohm_m2": 37.2, "spin_polarisation_of_current_percent": 34}, "ground_state": {"method": "r²SCAN", "program": "dft", "energy_above_hull_meV_per_atom": 159, "magnetic_order": "ferrimagnetic", "kind_of_order_is_decided_in_this_method": false}, "notes_on_the_results": {"notes": ["The plasma frequency is 2.94 eV in the ab plane and 2.55 along c, with a root mean square of 2.81.", "The resistivity times λ is 20.4 × 10⁻¹⁶ Ω m² in the ab plane and 37.2 along c, with a harmonic mean of 24.0.", "The mean plasma frequency is 2.31 eV for the majority spin and 1.61 eV for the minority spin, which add in squares. In these sums the two spins have 0.09 and 0.41 states per eV and atom, with root-mean-square velocities of 5.39 and 1.79 × 10⁵ m/s. With one relaxation time, the current's spin polarisation is 34%, in favour of the majority spin.", "The remaining notes are on the crystal's structure and ground state.", "The crystal's structure is within 0.1 Å of space group I-4m2.", "The crystal's relaxation began in space group F-43m with 4 atoms in the primitive cell, and didn't keep that symmetry.", "The magnetic order is undecided, since the lowest states are too close to rank with confidence."]}, "run_times": {"this_property": ["r²SCAN single point with band energies, 3 runs (8 atoms, 810 k-points, spin-polarised): from 18 s (bands at 75 k-points) to 62 s (bands at 320 k-points) on 16 vCPUs (Intel Xeon), summing to 1.8 min.", "BoltzTraP2, band interpolation and Boltzmann transport, 2 runs (8 atoms, 13 bands): 7 s (75 irreducible k-points) and 9 s (180 irreducible k-points) on 4 vCPUs (AMD EPYC).", "Together these used 29 vCPU-minutes."]}}